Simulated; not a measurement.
{"formula": "Ag4Au3In2", "space_group": "P-1", "property": "plasma frequency and Fermi velocity", "method": {"name": "r²SCAN", "program": "The DFT code and BoltzTraP2 26.3.1", "known_error": "In our tests on 28 metals, its plasma frequencies missed the measured ones by 13% in the median and were mostly too high, most of all in the magnets Fe and FeSn, at 1.7 and 2.6 times the measured."}, "notes": ["BoltzTraP2 interpolated the bands from 5098 irreducible k-points. The sums over the Fermi surface are at 300 K, without spin–orbit coupling. The plasma frequency is Drude's, unscreened. All electrons are taken to have one mean free path λ, which isn't calculated. Correlations that make electrons heavier are left out."], "values": {"plasma_frequency_eV": 6.87, "rms_fermi_velocity_1e5_m_per_s": 11.1, "resistivity_times_mean_free_path_1e-16_ohm_m2": 12.1, "lowest_plasma_frequency_eV": 6.28, "highest_plasma_frequency_eV": 7.31, "resistivity_times_mean_free_path_along_best_axis_1e-16_ohm_m2": 10.7, "resistivity_times_mean_free_path_along_worst_axis_1e-16_ohm_m2": 14.4}, "structure": {"cell": {"a": 5.092, "b": 5.092, "c": 7.775, "alpha": 87.9, "beta": 71.17, "gamma": 60.67}, "sites": [["Ag", "2i", 0.3308, 0.3304, 0.9995], ["Ag", "2i", 0.4526, 0.0995, 0.3301], ["Au", "1a", 0, 0, 0], ["Au", "2i", 0.2148, 0.5654, 0.6673], ["In", "2i", 0.1225, 0.7614, 0.3242]], "relaxed_in": "r²SCAN", "starting_structure": "a calculated one from the Alexandria database"}, "ground_state": {"method": "r²SCAN", "program": "dft", "energy_above_hull_meV_per_atom": 36, "magnetic_order": "none"}, "notes_on_the_results": {"notes": ["The plasma frequency is 7.31 eV at 16° from [1−10], 6.99 at 7° from [111] and 6.28 at 10° from [10−1], with a root mean square of 6.87. On their own k-mesh, these sums have 0.27 states per eV and atom at the Fermi level.", "The resistivity times λ is 10.7 × 10⁻¹⁶ Ω m² at 15° from [1−10], 11.7 at 12° from [111] and 14.4 at 9° from [10−1], with a harmonic mean of 12.1.", "The remaining notes are on the crystal's structure and ground state.", "Another structure of this formula, one from Alexandria in space group C2/m, lies 8 meV per atom below the crystal."]}, "run_times": {"this_property": ["r²SCAN single point with band energies, 13 runs (9 atoms, 320 k-points): from 15 s (bands at 226 k-points) to 58 s (bands at 850 k-points) on 16 vCPUs, summing to 7.6 min.", "BoltzTraP2, band interpolation and Boltzmann transport, 3 runs (9 atoms, 6 bands): from 12 s (226 irreducible k-points) to 27 s (1,804 irreducible k-points) on 4 vCPUs (Intel Xeon), summing to 52 s.", "BoltzTraP2, band interpolation and Boltzmann transport (9 atoms, 6 bands, 5,098 irreducible k-points): 57 s on 32 vCPUs (AMD EPYC).", "Together these used 2.6 vCPU-hours."]}}